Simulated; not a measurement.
{"formula": "Ti3Mn3SiAs2", "space_group": "P-62m", "property": "surface energy and work function", "of": {"face": "(1 0 -1 0)", "termination": "Ti, with As at 0.45 Å beneath it as cut"}, "method": {"name": "r²SCAN on a slab", "program": "dft", "known_error": "In our r²SCAN tests on four faces of Fe and Ni, work functions were 0.25 to 1.0 eV too low, and Fe's mean surface energy matched measurement; other magnets' are untested."}, "notes": ["The slab was started in the crystal's magnetic order, and no other was tried at the face.", "The surface stress is rough: in our test on one face of a metal, it went from 0.8 to 1.9 N/m with the mesh and the thickness.", "The moments are sizes, for each element's outermost atoms, however deep those lie. Each is within a sphere whose radius is about 0.4 of its atom's shortest bond, so a change in that bond at the face changes the value by that alone.", "The cut breaks 17.0 Ti–As (2.67 Å), 17.0 Ti–Mn (2.87 Å), 17.0 Ti–Ti (3.38 Å) and 8.5 Mn–As (2.50 Å) bonds per nm², for the two new faces together.", "The slab is bare and stoichiometric. A learned potential (PET-OMat) chose its cut and starting positions, from which r²SCAN relaxed it. A reconstruction may have been missed, and no other thickness was tried.", "The remaining notes are on the crystal's structure and ground state.", "r²SCAN can give a metal moments that are too large, or that the real one lacks, and can choose the wrong order.", "r²SCAN's large moments on Mn made several metals' volumes over 5% too large in our tests."], "structure": {"cell": {"a": 6.48, "c": 3.635}, "sites": [["Ti", "3f", 0.4128, 0, 0], ["Mn", "3g", 0.7556, 0, 0.5], ["Si", "1a", 0, 0, 0], ["As", "2d", "1/3", "2/3", 0.5]], "relaxed_in": "r²SCAN", "starting_structure": "a guess, made by putting other elements into another crystal's structure, and relaxing or resizing it with learned potentials", "slab": {"atoms": 18, "thickness_A": 11.2, "surface_cell": {"a": 3.63, "b": 6.48, "gamma": 90.0}}}, "values": {"surface_energy_J_per_m2": 1.63, "work_function_eV": 3.85, "tensile_surface_stress_averaged_over_directions_N_per_m": 1.0, "outer_atoms_move_out_from_slab_middle_A": {"Ti": -0.22}, "moment_within_spheres_of_topmost_atoms_μB": {"Ti": 1.18, "Mn": 3.58}, "their_moment_within_spheres_in_the_crystal_μB": {"Ti": 0.55, "Mn": 3.17}}, "ground_state": {"method": "r²SCAN", "program": "dft", "energy_above_hull_meV_per_atom": 0, "magnetic_order": "ferrimagnetic"}, "run_times": {"this_property": ["The learned potential PET-OMat, first guess at the structure, which DFT may not use (9 atoms): 8 s on 4 vCPUs (Intel Xeon).", "The learned potential PET-OMat, screening and relaxations of candidate slabs, 3 runs (at most 96 atoms): from 29 s (1 face) to 3.6 min (11 faces) on 16 vCPUs (AMD EPYC), summing to 4.9 min.", "r²SCAN relaxation in a fixed cell, 3 runs (spin-polarised, cell with vacuum, 5 steps): from 46 s (18 atoms, 60 k-points) to 2.6 min (45 atoms, 25 k-points) on 16 vCPUs, summing to 4.6 min.", "r²SCAN single point, 6 runs (spin-polarised): from 13 s (9 atoms, 1,458 k-points) to 3.0 min (45 atoms, 64 k-points, cell with vacuum) on 16 vCPUs, summing to 9.1 min.", "Together these used 5.0 vCPU-hours.", "These runs were for 3 cuts of its faces together."]}}